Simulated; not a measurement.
{"formula": "La2CrC2", "space_group": "C2/m", "property": "relaxed structure and formation energy", "method": {"name": "r²SCAN", "program": "dft", "known_error": "On magnetic metals in our tests, it missed measured formation enthalpies by 0.08 eV per atom and volumes by 2% on average. Its competing phases and elements may have used any of our builds. Put on one zero, their energies agreed within 0.13 meV per atom in nine of ten, but about one magnetic run in fifty ended in another state."}, "notes": ["A learned potential took the relaxation's first steps, and DFT finished it. No distortion of lower symmetry was looked for, except any that an order of spins or orbitals brings, so the crystal may be unstable against one.", "The hull is built from a list of measured and predicted phases of these elements, in the same method. Most of those were relaxed by a learned potential and then loosely by DFT, which in a few left the potential's cell as it was.", "In our tests the cohesive energies of 22 transition metals missed by 0.4 eV per atom on average, and a compound carries its elements' errors in proportion.", "The states at the Fermi level are averaged over about 0.1 eV.", "A label such as La1 counts that element's sites, in the structure's order.", "Our list of phases has no other structure of this formula, so none was compared.", "r²SCAN puts the magnetic metals Cr, Fe and Co too low in energy beside many of their compounds, so one that has been made can seem unstable, most of all where that element is among its competing phases. In our tests, the formation energies of CoSb, Co₂P, Zr₂Co, HfCo₂, FeGe, FeSi and Cr₃Si lay about 0.1 to 0.2 eV per atom above measured ones, but those of Pt's alloys with Cr or Fe (CrPt₃, FePt, FePt₃ and Fe₃Pt) lay about as far below.", "r²SCAN can give a metal moments that are too large, or that the real one lacks, and can choose the wrong order."], "caution": "Some of these results are doubtful; see the notes after them.", "values": {"formation_energy_eV_per_atom": -0.154, "energy_above_hull_meV_per_atom": 79, "cohesive_energy_eV_per_atom": 5.47, "band_gap_eV": 0.0, "states_at_fermi_level_per_eV_per_atom": 0.35, "unenhanced_sommerfeld_coefficient_mJ_per_K2_per_mol_of_atoms": 0.84, "density_g_per_cm3": 6.32, "volume_Å3_per_atom": 18.58, "magnetic_order": "antiferromagnetic", "kind_of_order_is_decided_in_this_method": false, "net_moment_μB_per_formula_unit": 0.0, "dimensions_of_bonding": 3, "is_polar": false, "nearest_neighbours_Å": {"Cr–C": 1.83, "La–C": 2.54}, "neighbours": {"La1": "4 C (1 at 2.54, 1 at 2.74 and 2 at 2.78 Å), 5 Cr (2 at 3.39, 1 at 3.54 and 2 at 3.58 Å) and 8 La at 3.41 to 3.89 Å", "La2": "5 C at 2.62 to 2.82 Å, 3 Cr (1 at 3.19 and 2 at 3.33 Å) and 7 La at 3.51 to 3.89 Å [1 more Cr at 3.77 Å]", "Cr": "3 C (1 at 1.83, 1 at 1.88 and 1 at 1.97 Å), 1 Cr at 2.56 Å and 8 La at 3.19 to 3.58 Å", "C1": "1 Cr at 1.83 Å and 5 La at 2.54 to 2.81 Å", "C2": "2 Cr at 1.88 and 1.97 Å (84° apart) and 4 La (1 at 2.62, 2 at 2.78 and 1 at 2.82 Å)"}, "lowest_mixture_of_other_formulas": [{"formula": "La12Cr5C15", "space_group": "P-62m", "share_of_atoms": 0.711, "formation_energy_eV_per_atom": -0.265, "structure_is_by_analogy": true}, {"formula": "La2C", "space_group": "R-3m", "share_of_atoms": 0.2, "formation_energy_eV_per_atom": -0.223, "structure_is_by_analogy": true}, {"formula": "Cr", "share_of_atoms": 0.089}], "energy_above_that_mixture_meV_per_atom": 79}, "structure": {"cell": {"a": 11.504, "b": 5.508, "c": 6.876, "beta": 121.48}, "sites": [["La", "4i", 0.0405, 0, 0.2941], ["La", "4i", 0.3135, 0, 0.8633], ["Cr", "4i", 0.3698, 0, 0.3701], ["C", "4i", 0.1935, 0, 0.129], ["C", "4i", 0.4946, 0, 0.7037]], "relaxed_in": "r²SCAN", "before_relaxation": {"source": "a calculated one from the Alexandria database", "space_group": "C2/m", "cell": {"a": 11.503, "b": 5.467, "c": 6.897, "beta": 121.21}, "sites": [["La", "4i", 0.0406, 0, 0.2934], ["La", "4i", 0.3128, 0, 0.8657], ["Cr", "4i", 0.3689, 0, 0.3702], ["C", "4i", 0.1929, 0, 0.1262], ["C", "4i", 0.4946, 0, 0.7026]]}}, "notes_on_the_results": {"notes": ["Through its 4 C, La1 shares edges with 5 La, and corners with 4 La (La–C–La 82 to 169°) and 6 Cr. Through its 5 C, La2 shares edges with 7 La and 1 Cr, and corners with 4 La (La–C–La 82 to 175°) and 5 Cr. Through its 3 C, Cr shares edges with 1 La and 1 Cr, and corners with 11 La.", "The formation energy is relative to double hcp La, antiferromagnetic bcc Cr and graphite.", "The magnetic order is undecided, since the lowest states are too close to rank with confidence."]}, "run_times": {"relaxation_and_ground_state": ["The learned potential PET-OMat, first guess at the structure, which DFT may not use (10 atoms): 10 s on 4 vCPUs (AMD EPYC).", "r²SCAN single point, 2 runs (10 atoms): 19 s (240 k-points, light settings) and 26 s (60 k-points, spin-polarised) on 4 vCPUs (Intel Xeon).", "r²SCAN single point, 23 runs (spin-polarised): from 11 s (10 atoms, 240 k-points, light settings) to 83 s (40 atoms, 84 k-points, light settings) on 16 vCPUs, summing to 10 min.", "r²SCAN relaxation, 4 runs (spin-polarised): from 29 s (10 atoms, 240 k-points, 7 steps) to 58 s (20 atoms, 108 k-points, 7 steps) on 16 vCPUs (Intel Xeon), summing to 3.1 min.", "r²SCAN single point, 2 runs (10 atoms, 240 k-points, spin-polarised, light settings): 58 s to 3.5 min each on 16 vCPUs (Intel Xeon).", "r²SCAN single point with band energies (20 atoms, 240 k-points, bands at 164 k-points, spin-polarised): 1.9 min on 16 vCPUs (Intel Xeon).", "Together these used 5.4 vCPU-hours."]}}